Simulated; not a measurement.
{"formula": "TbOF", "space_group": "R-3m", "property": "band gap", "method": {"name": "HSE06, without phonons or spin–orbit coupling", "program": "our DFT code"}, "notes": ["HSE06's band edges were sought on its k-mesh, at points where the ground state's bands lie at or near their edges, and where its own levels pointed to a narrower gap. So a place that symmetry doesn't fix is usually taken from those bands, and is only rough.", "Real 4f levels can lie within the gap, and absorb light below it.", "Coordinates of k are in the reciprocal axes of the conventional cell.", "The remaining notes are on the crystal's structure and ground state.", "Tb is calculated as trivalent, with its 4f electrons held in the core, so their moment and levels are left out. Its PAW file is pslibrary's, regenerated with an added f projector that was set by agreement with VASP."], "caution": "The crystal's structure or ground state is in some doubt; see the notes after the results.", "structure": {"cell": {"a": 3.814, "c": 18.974}, "sites": [["Tb", "6c", 0, 0, 0.2417], ["O", "6c", 0, 0, 0.1213], ["F", "6c", 0, 0, 0.3696]], "relaxed_in": "r²SCAN", "starting_structure": "a calculated one from the Materials Project"}, "values": {"band_gap_eV": 6.56, "gap_type": "direct", "valence_top_at": "near k = (0.34, 0.34, 0)", "conduction_bottom_at": "near k = (0.34, 0.34, 0)", "least_direct_gap_eV": 6.56}, "ground_state": {"method": "r²SCAN", "program": "our DFT code", "energy_above_hull_meV_per_atom": 0, "band_gap_eV": 5.44, "magnetic_order_without_4f_moments": "none"}, "notes_on_the_results": {"notes": ["The valence bands are as high at a point near k = (0.34, 0.32, 0.42), to within 0.01 eV.", "The remaining notes are on the crystal's structure and ground state.", "Learned potentials relaxed some other structures of this formula and put them higher, and DFT didn't calculate them, so one may still be lower."], "on_the_method": {"known_error": "In our tests on 19 crystals other than halides to which it gave over 6 eV, HSE06 missed the measured gap, mostly an edge of absorption, by 0.65 eV on average, and was usually too narrow."}}, "run_times": {"this_property": ["Our DFT code, HSE06 single point with band energies (6 atoms, 64 k-points, bands at 3 k-points): 15 s on 16 vCPUs (AMD EPYC)."]}}